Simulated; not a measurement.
{"formula": "Ag3In2Ga5", "space_group": "C2/c", "property": "relaxed structure and formation energy", "method": {"name": "r²SCAN", "program": "dft", "known_error": "On alloys and other crystals with few anions or none in our tests, it missed measured formation enthalpies by 0.05 eV per atom and volumes by 1.5% on average. Its competing phases and elements may have used any of our builds. Put on one zero, their energies agreed within 0.13 meV per atom in nine of ten, but about one magnetic run in fifty ended in another state."}, "notes": ["The hull is built from a list of measured and predicted phases of these elements, in the same method. Most of those were relaxed by a learned potential and then loosely by DFT, which in a few left the potential's cell as it was.", "In our tests the cohesive energies of 22 transition metals missed by 0.4 eV per atom on average, and a compound carries its elements' errors in proportion.", "The states at the Fermi level are averaged over about 0.1 eV.", "A label such as Ag1 counts that element's sites, in the structure's order.", "The formation energy is relative to fcc Ag, tetragonal In and α-Ga.", "Our list of phases has no other structure of this formula, so none was compared."], "caution": "Some of these results are doubtful; see the notes after them.", "values": {"formation_energy_eV_per_atom": 0.06, "energy_above_hull_meV_per_atom": 89, "cohesive_energy_eV_per_atom": 2.7, "band_gap_eV": 0.0, "states_at_fermi_level_per_eV_per_atom": 0.33, "unenhanced_sommerfeld_coefficient_mJ_per_K2_per_mol_of_atoms": 0.78, "density_g_per_cm3": 7.64, "volume_Å3_per_atom": 19.6, "magnetic_order": "none", "dimensions_of_bonding": 3, "is_polar": false, "nearest_neighbours_Å": {"Ag–Ga": 2.61, "Ga–Ga": 2.62, "In–Ga": 3.03}, "neighbours": {"Ag1": "6 Ga (2 at 2.73, 2 at 2.77 and 2 at 2.85 Å), 2 Ag at 2.93 Å and 2 In at 3.21 Å", "Ag2": "5 Ga at 2.61 to 2.80 Å, 4 In (2 at 3.04, 1 at 3.09 and 1 at 3.50 Å) and 1 Ag at 3.07 Å", "In": "7 Ga at 3.03 to 3.55 Å, 6 Ag at 3.04 to 3.70 Å and 1 In at 3.72 Å", "Ga1": "4 Ag (2 at 2.67 and 2 at 2.72 Å), 4 Ga (2 at 2.69 and 2 at 3.01 Å) and 2 In at 3.48 Å", "Ga2": "3 Ag (1 at 2.61, 1 at 2.73 and 1 at 2.77 Å), 2 Ga at 2.62 Å and 4 In at 3.03 to 3.13 Å", "Ga3": "5 Ga (2 at 2.62, 1 at 2.69 and 2 at 2.90 Å), 3 Ag (1 at 2.74, 1 at 2.80 and 1 at 2.85 Å) and 1 In at 3.43 Å"}, "lowest_mixture_of_other_formulas": [{"formula": "Ga", "share_of_atoms": 0.5}, {"formula": "Ag3In", "space_group": "Pmmn", "share_of_atoms": 0.32, "formation_energy_eV_per_atom": -0.054, "structure_is_by_analogy": true}, {"formula": "AgIn2", "space_group": "Fm-3m", "share_of_atoms": 0.18, "formation_energy_eV_per_atom": -0.066, "structure_is_by_analogy": true}], "energy_above_that_mixture_meV_per_atom": 89}, "structure": {"cell": {"a": 11.994, "b": 12.309, "c": 5.798, "beta": 113.65}, "sites": [["Ag", "4e", 0, 0.016, 0.25], ["Ag", "8f", 0.1074, 0.3503, 0.6694], ["In", "8f", 0.1258, 0.2289, 0.1392], ["Ga", "4e", 0, 0.4678, 0.25], ["Ga", "8f", 0.1393, 0.1415, 0.6502], ["Ga", "8f", 0.2411, 0.496, 0.5093]], "relaxed_in": "r²SCAN", "before_relaxation": {"source": "a calculated one from the Alexandria database", "space_group": "C2/c", "cell": {"a": 11.915, "b": 12.663, "c": 5.643, "beta": 108.49}, "sites": [["Ag", "4e", 0, 0.0425, 0.25], ["Ag", "8f", 0.1142, 0.353, 0.6921], ["In", "8f", 0.1381, 0.2498, 0.1984], ["Ga", "4e", 0, 0.4607, 0.25], ["Ga", "8f", 0.1132, 0.142, 0.6897], ["Ga", "8f", 0.2488, 0.4901, 0.5035]]}}, "notes_on_the_results": {"notes": ["DFT reaches this structure both by itself and after a learned potential has taken the relaxation's first steps. No distortion of lower symmetry was looked for, except any that an order of spins or orbitals brings, so the crystal may be unstable against one.", "The crystal's relaxation moved far from the starting structure.", "The AgIn₂ in the mixture lies 19 meV per atom below a measured form, which is in space group I4/mcm (COD 1509415).", "No lower state came from starting with parallel spins."]}, "run_times": {"relaxation_and_ground_state": ["The learned potential PET-MAD, first guess at the structure, which DFT may not use (20 atoms): 13 s on 4 vCPUs (AMD EPYC).", "r²SCAN single point, 2 runs (20 atoms, 24 k-points, spin-polarised): 41 to 42 s each on 4 vCPUs (Intel Xeon).", "r²SCAN single point, 8 runs (20 atoms): from 9 s (81 k-points, light settings) to 36 s (256 k-points) on 16 vCPUs, summing to 3.0 min.", "r²SCAN relaxation, 5 runs (20 atoms): from 33 s (36 k-points, 10 steps) to 1.8 min (256 k-points, 6 steps) on 16 vCPUs, summing to 4.8 min.", "r²SCAN single point with band energies (20 atoms, 120 k-points, bands at 187 k-points): 34 s on 16 vCPUs (AMD EPYC).", "Together these used 2.3 vCPU-hours."]}}